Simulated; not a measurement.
{"material": "amorphous Ge₄₀Sb₁₃Se₂₄S₂₃", "family": "selector and phase-change alloys", "design": {"base": "Ge", "second": "Sb", "second_percent": 13, "third": "S", "third_percent": 23, "fourth": "Se", "fourth_percent": 24}, "nominal_atomic_percent": {"Ge": 40.0, "S": 23.0, "Sb": 13.0, "Se": 24.0}, "method": "A learned potential (a NEP) cooled 6 melts of about 99 atoms (starting temperature 1200 K) at 0.7 K/ps, under 0.3 GPa, and another, PET-MAD, annealed them. r²SCAN+rVV10 then relaxed each glass's atoms and volume at 0 K. The melts were cooled under a load, which was chosen to bring six trial glasses near their measured densities. So fast a quench leaves more disorder than a real glass has, and the composition may really crystallise or unmix. VASP then calculated the cells in r²SCAN+rVV10 at one k-point, without spin. A cell counts as relaxed if no force is over 0.15 eV/Å. A learned potential proposes how the ions follow a strain or a field, and directions in which it slides are pinned. That can leave one cell's modulus a fifth too high. The moduli are Voigt's averages, an upper bound. Neighbours are counted within 0.4 Å of the sum of their covalent radii but not across four-membered rings, and their means are over the atoms. The mean bond length averages each kind of bond's median. The formation energy is from the elements' crystals and molecules, whose runs had their own cutoff and k-meshes, with no correction. The electrons' responses are plain r²SCAN's. The spectrum is of independent electrons on a finer mesh, with the empty bands raised by HSE06's shift. Tauc's line is fitted where α is 100,000 to 400,000 per cm. The index is at 1550 nm, from that spectrum alone. The index leaves out the defects' absorption, below the Tauc gap or under 0.25 eV in r²SCAN. A nearly gapless cell's index can be a fifth from the others'.", "check_against_measurements": {"summary": "Against measurements on chalcogenide films and glasses, this method's mean error, and its root-mean-square error in a change, were: density 3% low and 4% (32 cases, and 1 with no value); Young's modulus 14% low and 20% (32 cases); index 7% high and 11% (18 cases); dielectric constant κ 4% high and 24% (8 cases, and 2 with no value); Tauc gap 22% low and 29% (27 cases). Over amorphous materials of all sorts, they were 1% high and 2% for 50 bond lengths, and 1% high and 13% for 53 coordination numbers. Between like materials the Tauc gap did no better than predicting no change. There were too few cases to judge dielectric constant κ. No formation energy or thermal conductivity was compared.", "properties": {"density": {"bar": "met", "least_change_taken_as_resolved": "10%"}, "Young's modulus": {"bar": "missed, with an error in a change of 20%, against a bar of 13% and 44% for predicting no change", "least_change_taken_as_resolved": "22%"}, "refractive index": {"bar": "missed, with an error in a change of 11%, against a bar of 3.5% and 22% for predicting no change", "least_change_taken_as_resolved": "13%"}, "mean bond length": {"bar": "missed, with an error in a change of 2.7% among films, against a bar of 2% and 22% for predicting no change", "least_change_taken_as_resolved": "4%"}, "mean coordination number": {"bar": "missed, with an error in a change of 13% (15% among films), against a bar of 10% and 69% for predicting no change", "least_change_taken_as_resolved": "17%"}}, "failed": {"Tauc gap, between like materials": "an error in a change of 29%, against a bar of 9% and 24% for predicting no change"}}, "remarks": ["Tauc's line is fitted to the cells' mean r²SCAN spectrum of independent electrons, raised by that much, where α is 100,000 to 400,000 cm⁻¹."], "density_g_per_cm3": {"mean": 4.517, "standard_error": 0.026, "cells": 6}, "youngs_modulus_gpa": {"mean": 33.557, "standard_error": 2.175, "cells": 6}, "refractive_index": {"mean": 3.484, "standard_error": 0.057, "cells": 4}, "static_dielectric_constant": {"mean": 19.43, "standard_error": 0.498, "cells": 4}, "tauc_gap_ev": {"mean": 0.924, "standard_error": 0.028, "cells": 4}, "mean_coordination": {"mean": 2.95, "standard_error": 0.005, "cells": 6}, "mean_bond_length_angstrom": {"mean": 2.468, "standard_error": 0.004, "cells": 6}, "formation_energy_ev_per_atom": {"mean": -0.123, "standard_error": 0.004, "cells": 6}, "reuss_lower_bound_on_youngs_modulus_gpa": 31.533, "neighbours": {"Ge": {"Ge": {"number": 1.126, "median_distance_angstrom": 2.52}, "S": {"number": 1.063, "median_distance_angstrom": 2.294}, "Sb": {"number": 0.332, "median_distance_angstrom": 2.707}, "Se": {"number": 1.172, "median_distance_angstrom": 2.44}}, "S": {"Ge": {"number": 1.847, "median_distance_angstrom": 2.294}, "Sb": {"number": 0.336, "median_distance_angstrom": 2.495}}, "Sb": {"Ge": {"number": 1.013, "median_distance_angstrom": 2.707}, "S": {"number": 0.59, "median_distance_angstrom": 2.495}, "Sb": {"number": 0.769, "median_distance_angstrom": 2.927}, "Se": {"number": 0.744, "median_distance_angstrom": 2.664}}, "Se": {"Ge": {"number": 1.951, "median_distance_angstrom": 2.44}, "Sb": {"number": 0.406, "median_distance_angstrom": 2.664}}}, "spectrum": {"note": "Near and below the gap it includes the defect states that so fast a quench leaves.", "photon_energy_ev": [0.4, 0.9, 1.4, 1.9, 2.4, 2.9, 3.4, 3.9], "epsilon_2": [0.0, 0.962, 2.908, 5.741, 7.917, 9.616, 10.756, 11.317]}, "notes_on_the_results": {"remarks": ["HSE06's highest filled and lowest empty levels at Γ, which may be a defect's, lie 0.98, 0.91, 0.99, 0.69 eV apart in the cells. It puts the six levels on each side of the gap 0.37 eV further apart, on average, than r²SCAN does.", "The cells' own indices are 3.510, 3.581, 3.313, 3.527, and those cells' mean density is 4.514 g/cm³."]}, "run_times": ["melt and quench on a learned NEP in LAMMPS, and an anneal on PET-MAD-S 1.6, 6 runs (95 to 101 atoms): 1,020 to 1,304 s each on 4 vCPUs (AMD EPYC).", "r²SCAN+rVV10 relaxation in VASP, 6 runs (95 to 101 atoms): 513 to 1,208 s each on 16 vCPUs (AMD EPYC, Intel Xeon).", "r²SCAN response to a field in VASP, 4 runs (95 to 101 atoms): 1,615 to 3,167 s each on 16 vCPUs (AMD EPYC, Intel Xeon).", "r²SCAN+rVV10 force constants in VASP, 4 runs (95 to 101 atoms): 500 to 714 s each on 16 vCPUs (AMD EPYC, Intel Xeon).", "r²SCAN+rVV10 elastic constants in VASP, 6 runs (95 to 101 atoms): 647 to 1,657 s each on 16 vCPUs (AMD EPYC, Intel Xeon).", "HSE06 levels in VASP, 4 runs (95 to 101 atoms): 109 to 206 s each on 16 vCPUs (AMD EPYC, Intel Xeon).", "r²SCAN optical spectrum in VASP, 4 runs (95 to 101 atoms): 480 to 789 s each on 16 vCPUs (AMD EPYC)."]}